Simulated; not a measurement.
{"formula": "Zn4Ga7Al", "space_group": "P-3m1", "property": "optical response and colour of a metal", "method": {"name": "r²SCAN", "program": "dft", "known_error": "In our tests on 21 metals, its reflectance near 633 nm missed the measured one by 4 percentage points in the median, but by 19 to 28 in copper, TiN and AuAl₂, and in an earlier test by 38 in VN."}, "notes": ["The spectrum is that of independent particles, without local fields or spin–orbit coupling. The free electrons' damping isn't calculated, but taken as 0.1 eV. The transitions between bands are smeared by 0.1 eV, and their lifetimes, which would smooth peaks and dips, are left out.", "A reflectance is a flat surface's at normal incidence, and the colour is that of its mirror reflection in daylight. They and ε are means over polarisations. The film is free-standing and has that mean ε, and the sunlight is AM1.5G. The sphere is far smaller than the wavelength, and a value for a range is a mean over photon energy.", "The lowest plasmon is taken as the first energy at which ε₁ rises through zero with an ε₂ under 2, or under 5 if that zero is sharp. The strongest peak of energy loss can lie far higher. Over 8 eV ε₁ often grazes zero, so the plasmon can be many eV wide, and another zero could have counted. Its energy hasn't been tested against measurement."], "structure": {"cell": {"a": 3.136, "c": 23.619}, "sites": [["Zn", "2d", "1/3", "2/3", 0.0827], ["Zn", "2d", "1/3", "2/3", 0.3326], ["Ga", "1a", 0, 0, 0], ["Ga", "2c", 0, 0, 0.2505], ["Ga", "2d", "1/3", "2/3", 0.5852], ["Ga", "2d", "1/3", "2/3", 0.835], ["Al", "1b", 0, 0, 0.5]], "relaxed_in": "r²SCAN", "starting_structure": "a calculated one from the Alexandria database"}, "values": {"unscreened_plasma_energy_of_free_electrons_eV": 9.3, "least_unscreened_plasma_energy_over_polarisations_eV": 6.54, "polarisation_of_plasmon_and_onset": "across c", "lowest_plasmon_eV": 13.57, "interband_onset_eV": null, "reflectance_percent": {"450 nm": 86, "550 nm": 82, "633 nm": 78, "650 nm": 78}, "permittivity_at_633_nm": {"ε1": -28, "ε2": 32}, "interband_ε2": {"0.5 eV": 129, "0.75 eV": 77, "1 eV": 44, "1.25 eV": 29, "1.5 eV": 30, "2 eV": 31, "3 eV": 12, "5 eV": 1.7}, "plasmonic_quality_−ε1/ε2_at_633_nm": 0.88, "colour_CIELAB": {"L*": 93, "a*": -1, "b*": -3, "C*": 3}, "sunlight_absorbed_by_an_opaque_piece_percent": 15, "daylight_through_a_10_nm_film_percent": 8, "width_of_hyperbolic_range_eV": 0.0, "absorption_of_a_small_sphere_in_water_um2_per_um3": {"400 to 700 nm": 3.9, "700 to 1350 nm": 1.9}, "mean_interband_ε2_from_800_to_2500_nm": 55}, "ground_state": {"method": "r²SCAN", "program": "dft", "energy_above_hull_meV_per_atom": 94, "magnetic_order": "none"}, "notes_on_the_results": {"notes": ["The free electrons' plasma energy is 9.30 eV (10.4 across c and 6.5 along c). The plasmon is given for light polarised across c, where the crystal conducts best. With the transitions between bands, the lowest plasmon lies at 13.57 eV, where that polarisation's ε₁ rises through zero and ε₂, with the free electrons' part, is 0.26.", "For light polarised across c, the ε₂ of the transitions between bands is already over 1 at 0.3 eV, the lowest energy that is looked at, so no onset is given. A clear window, in which it stays under 1 just above the plasmon, is looked for only where the plasmon lies under 5 eV.", "At 633 nm, by axis, ε is −46 + 27i across c and 8.1 + 41i along c. Depending on the polarisation, it reflects 87% across c and 62% along c, a contrast of 25 points.", "The absorption of a small sphere of it in water has no strong, clear peak between 0.5 and 5 eV, but rises to 31 μm² per μm³ by 5 eV. The sphere's plasmon needs ε₁ near −3.5 and a small ε₂.", "From 1.59 eV to 2.17 eV, ε₁ is negative for one polarisation and positive for another. But to count as hyperbolic it has to be larger in size than ε₂ in both, and no such range is 0.05 eV wide. Within that stretch it comes nearest at 2.00 eV, where ε is −45 + 26i across c and 9.3 + 44i along c."]}, "run_times": {"this_property": ["r²SCAN single point with independent-particle optics (12 atoms, 392 k-points, 138 bands, k·p interpolation between the k-points): 3.9 min on 4 vCPUs (AMD EPYC)."]}}